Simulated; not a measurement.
{"formula": "URuH5", "space_group": "Immm", "property": "electric field gradients and quadrupole couplings", "method": {"name": "r²SCAN", "program": "dft", "known_error": "In our tests on 74 crystals, none a known magnet or with a U, 83 quadrupole couplings lay typically 10% from the measured ones, but small ones can be far off, and in four salts with nearly degenerate d orbitals Fe's Mössbauer splittings were mostly 1.6 to 3 times too large."}, "notes": ["The gradients are for atoms at rest. Vzz is the tensor's principal value of largest size. A coupling is the size of eQVzz/h, for the isotope's tabulated quadrupole moment Q (Stone, IAEA, INDC(NDS)-0833, 2021). A site's number counts its element's sites in the structure's order.", "Spin–orbit coupling is left out, which can move the gradients at and beside U. In our tests it moved some heavy elements' by next to nothing, and Bi's in Bi₂Se₃ by over half.", "The gradients are those of the magnetic state, whose order, uneven filling of the orbitals or slight distortion can give a site a gradient or an asymmetry that the structure's symmetry forbids. Where it makes a site's atoms differ, the largest is given. An NQR line leaves out the hyperfine field of that order, which would split it.", "Our tests had no ²H.", "The remaining notes are on the crystal's structure and ground state.", "A partly filled 5f shell has several states in r²SCAN, and a calculation can end in one that is up to 0.1 eV per atom above the lowest, with another gap and another ranking of the magnetic orders. In our tests, r²SCAN's volumes for metals with moments on uranium ran from 4% too small to 7% too large.", "DFT can miss strong correlation in the 5f bands of uranium, so the real states at the Fermi level may be quite different.", "r²SCAN can give a metal moments that are too large, or that the real one lacks, and can choose the wrong order."], "caution": "Some of these results are doubtful; see the notes after them.", "structure": {"cell": {"a": 3.811, "b": 4.73, "c": 6.759}, "sites": [["U", "2a", 0, 0, 0], ["Ru", "2c", 0.5, 0.5, 0], ["H", "2d", 0.5, 0, 0.5], ["H", "8l", 0, 0.263, 0.33]], "relaxed_in": "r²SCAN", "starting_structure": "a calculated one from the Alexandria database"}, "values": {"sites": {"U": {"Vzz_1e21_V_per_m2": null}, "Ru": {"Vzz_1e21_V_per_m2": 17.5, "asymmetry": 0.16, "isotope": "101Ru", "quadrupole_coupling_size_MHz": 195, "highest_NQR_line_MHz": 58.2}, "H1": {"Vzz_1e21_V_per_m2": -0.64, "asymmetry": 0.19, "Vzz_axis": "along c", "isotope": "2H", "quadrupole_coupling_size_MHz": 0.044, "highest_NQR_line_MHz": 0.035}, "H2": {"Vzz_1e21_V_per_m2": 0.81, "asymmetry": 0.13, "Vzz_axis": "towards a neighbouring Ru", "isotope": "2H", "quadrupole_coupling_size_MHz": 0.056, "highest_NQR_line_MHz": 0.044}}}, "ground_state": {"method": "r²SCAN", "program": "dft", "energy_above_hull_meV_per_atom": 0, "magnetic_order": "antiferromagnetic"}, "notes_on_the_results": {"notes": ["In 10²¹ V/m², Vzz comes out as −15.6 (asymmetry 0.99) at U. That isn't given as a value, since the f shell may be partly filled, and this calculation can't be relied on for which of its orbitals are filled.", "At Ru, a coarser mesh of k-points may change the gradient by up to a quarter, or by 0.04 × 10²¹ V/m² where it is small.", "Where the asymmetry is near 1, Vzz's sign and axis say little.", "The remaining notes are on the crystal's structure and ground state.", "The ground state's moments on uranium are the spins alone, without the orbital moments that spin–orbit coupling brings. The real moments on uranium, and their order, may be quite different, and in many such metals they vanish."]}, "run_times": {"this_property": ["r²SCAN single point with electric field gradients, 2 runs (14 atoms, spin-polarised): 36 s (1,512 k-points) and 39 s (720 k-points) on 16 vCPUs (Intel Xeon)."]}}